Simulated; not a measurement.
{"formula": "RbLiPdCl6", "space_group": "P312", "property": "Bader charges", "method": {"name": "r²SCAN+rVV10, with Bader's analysis of the density", "program": "our DFT code", "known_error": "In our tests on over 100 crystals, our DFT code's and VASP's mean charges of an element differed by 0.01 e in the median, and by about 0.3 e at most, in perchlorates, where our DFT code's match a calculation with all the electrons."}, "notes": ["A Bader charge is not an oxidation state: in a salt it's usually smaller, and in an alloy it also counts how the atoms share the space.", "Our own script averages the atoms' charges, and gives any maximum of the density on a bond between two like atoms of a non-metal or metalloid to those atoms.", "The remaining notes are on the crystal's structure and ground state.", "In our tests on compounds of Rh, Ir, Pd, Pt or Au with oxygen or a halogen, the gap in r²SCAN+rVV10 was typically 30 to 50% narrower than HSE06's, which may itself be too wide."], "structure": {"cell": {"a": 6.26, "c": 7.285}, "sites": [["Rb", "1a", 0, 0, 0], ["Li", "1d", "1/3", "2/3", 0.5], ["Pd", "1f", "2/3", "1/3", 0.5], ["Cl", "6l", 0.3731, 0.0215, 0.6851]], "relaxed_in": "r²SCAN+rVV10", "starting_structure": "a calculated one from the Alexandria database"}, "values": {"mean_charges_e": {"Rb": 0.89, "Li": 0.91, "Pd": 1.07, "Cl": -0.48}, "mean_basin_volumes_Å3": {"Rb": 28.4, "Li": 3.5, "Pd": 12.6, "Cl": 30.3}}, "ground_state": {"method": "r²SCAN+rVV10", "program": "our DFT code", "energy_above_hull_meV_per_atom": 77, "magnetic_order": "none"}, "notes_on_the_results": {"notes": ["The basins leave out 9% of the cell, where the density is under 0.001 electrons per bohr³."]}, "run_times": {"this_property": ["Our DFT code, r²SCAN+rVV10 single point with Bader charges (9 atoms, 180 k-points): 23 s on 4 vCPUs (Intel Xeon)."]}}